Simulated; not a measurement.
{"formula": "Pd13Sb2", "space_group": "P-1", "property": "Mössbauer parameters", "of": {"nucleus": "121Sb"}, "method": {"name": "r²SCAN", "program": "dft", "known_error": "In our tests its isomer shifts missed 16 measured ones by 0.5 mm/s on average, and its quadrupole couplings missed 83 measured ones of various elements, three of them Sb's, by 10% in the median."}, "notes": ["The parameters are for atoms at rest. Velocities are for the γ ray of 37.13 keV. The coupling is eQVzz, for the ground level's tabulated quadrupole moment Q of −543 mb (Stone, IAEA, INDC(NDS)-0833, 2021).", "The isomer shift is against InSb, from the density at the nucleus by a straight line that is fitted to the measured shifts of 16 sites. In our tests that line put InSb itself at +0.47 mm/s, and not at zero. How well it ranks similar crystals hasn't been tested.", "Spin–orbit coupling is left out, which can move the gradients at and beside Sb. In our tests it moved some heavy elements' by next to nothing, and Bi's in Bi₂Se₃ by over half."], "structure": {"cell": {"a": 4.819, "b": 6.225, "c": 8.418, "alpha": 102.27, "beta": 105.57, "gamma": 97.68}, "sites": [["Pd", "1a", 0, 0, 0], ["Pd", "2i", 0.0018, 0.0033, 0.3324], ["Pd", "2i", 0.1986, 0.3965, 0.6003], ["Pd", "2i", 0.2012, 0.3989, 0.9336], ["Pd", "2i", 0.4026, 0.8009, 0.8666], ["Pd", "2i", 0.3993, 0.799, 0.2007], ["Pd", "2i", 0.3997, 0.8007, 0.5334], ["Sb", "2i", 0.1958, 0.4001, 0.2638]], "relaxed_in": "r²SCAN", "starting_structure": "a guess, made by putting other elements into another crystal's structure, and relaxing or resizing it with learned potentials"}, "values": {"sites": {"Sb": {"isomer_shift_mm_per_s": 1.81, "quadrupole_coupling_mm_per_s": -1.15, "Vzz_1e21_V_per_m2": 2.63, "asymmetry": 0.12, "Vzz_axis": "at 86° to its shortest bond (to Pd)"}}}, "ground_state": {"method": "r²SCAN", "program": "dft", "energy_above_hull_meV_per_atom": 0, "magnetic_order": "none"}, "notes_on_the_results": {"notes": ["By Löwdin's projections, Sb's valence shell holds 1.52 s and 3.13 p electrons, of which the p orbital along the axis of Vzz holds 1.03 electrons, and the two across it 1.05 each on average. These counts move charge from anions to cations, so they compare only between sites with like neighbours, and to about 0.03 electron. In our tests an imbalance of under 0.2 electron followed the gradient poorly. In a few test crystals an s electron was worth about −19 mm/s of shift, and a p electron +1."]}, "run_times": {"this_property": ["r²SCAN single point with electric field gradients, 2 runs (15 atoms): 58 s (420 k-points) and 74 s (882 k-points) on 16 vCPUs (AMD EPYC).", "r²SCAN single point (15 atoms, 420 k-points): 63 s on 16 vCPUs (AMD EPYC).", "Together these used 52 vCPU-minutes."]}}